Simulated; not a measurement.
{"formula": "Y2TaPt4Si3", "space_group": "P-4m2", "property": "electric field gradients and quadrupole couplings", "method": {"name": "r²SCAN", "program": "dft", "known_error": "These runs use's own PAW data, which differ from the ground state's."}, "notes": ["The gradients are for atoms at rest. Vzz is the tensor's principal value of largest size. A coupling is the size of eQVzz/h, for the isotope's tabulated quadrupole moment Q (Stone, IAEA, INDC(NDS)-0833, 2021). A site's number counts its element's sites in the structure's order.", "Spin–orbit coupling is left out, which can move the gradients at and beside Ta and Pt. In our tests it moved some heavy elements' by next to nothing, and Bi's in Bi₂Se₃ by over half."], "caution": "Some of these results are doubtful; see the notes after them.", "values": {"sites": {"Y": {"Vzz_1e21_V_per_m2": -3.69, "asymmetry": 0.23}, "Ta": {"Vzz_1e21_V_per_m2": -6.55, "asymmetry": 0.0, "isotope": "181Ta", "quadrupole_coupling_size_MHz": 502, "highest_NQR_line_MHz": 108}, "Pt1": {"Vzz_1e21_V_per_m2": -11.9, "asymmetry": 0.0, "Vzz_axis": "along c"}, "Pt2": {"Vzz_1e21_V_per_m2": -9.1, "asymmetry": 0.0, "Vzz_axis": "along c"}, "Pt3": {"Vzz_1e21_V_per_m2": -3.99, "asymmetry": 0.14, "Vzz_axis": "along c (towards a neighbouring Si)"}, "Si1": {"Vzz_1e21_V_per_m2": 2.17, "asymmetry": 0.0}, "Si2": {"Vzz_1e21_V_per_m2": -1.7, "asymmetry": 0.51}}}, "structure": {"cell": {"a": 4.141, "c": 10.438}, "sites": [["Y", "2g", 0, 0.5, 0.2635], ["Ta", "1a", 0, 0, 0], ["Pt", "1c", 0.5, 0.5, 0.5], ["Pt", "1d", 0, 0, 0.5], ["Pt", "2g", 0, 0.5, 0.8588], ["Si", "1b", 0.5, 0.5, 0], ["Si", "2g", 0, 0.5, 0.6332]], "relaxed_in": "r²SCAN", "starting_structure": "a calculated one from the Alexandria database"}, "ground_state": {"method": "r²SCAN", "program": "dft", "energy_above_hull_meV_per_atom": 61, "magnetic_order": "none"}, "notes_on_the_results": {"notes": ["By Löwdin's projections in the DFT code, Pt1's d orbitals hold 8.98 electrons, and dxy + dx²−y² − (dxz + dyz)/2 − dz² is +0.02, with z along the axis of Vzz; Pt2's d orbitals hold 8.99 electrons, and dxy + dx²−y² − (dxz + dyz)/2 − dz² is −0.04, with z along the axis of Vzz; Pt3's d orbitals hold 8.81 electrons, and dxy + dx²−y² − (dxz + dyz)/2 − dz² is +0.05, with z along the axis of Vzz. These counts move charge from anions to cations, so they compare only between sites with like neighbours, and to about 0.03 electron. A positive imbalance makes Vzz more positive, but uneven p orbitals, which aren't counted, often outweigh it.", "The gradient at Pt1, Pt2 and Pt3 is what is left of large parts that cancel.", "At Y, Ta, Si1 and Si2, a coarser mesh of k-points may change the gradient by up to a quarter, or by 0.04 × 10²¹ V/m² where it is small.", "We haven't compared a gradient at Pt1, Pt2 and Pt3 with measurement, so the known error doesn't cover it."]}, "run_times": {"this_property": ["r²SCAN single point with electric field gradients (10 atoms, 2,250 k-points): 66 s on 4 vCPUs (Intel Xeon).", "r²SCAN single point with electric field gradients on a coarser k-mesh as a check (10 atoms, 1,014 k-points): 2.2 min on 4 vCPUs (Intel Xeon).", "r²SCAN single point (10 atoms, 486 k-points): 46 s on 4 vCPUs (Intel Xeon).", "Together these used 16 vCPU-minutes."]}}